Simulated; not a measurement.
{"formula": "Sc3Au2Zn", "space_group": "P4/mmm", "property": "orbital make-up of the electronic states", "method": {"name": "r²SCAN, with Löwdin's projections of the states", "program": "our DFT code", "known_error": "In our tests on 61 crystals, our DFT code and VASP agreed within 0.05 eV on a centre and 1 point on a share nine times in ten, but another choice of orbitals often changes a share by 10 to 60% of itself, and typically moves a centre by 0.1 eV, or by 0.3 for an early metal's d and 0.7 for a metal's p."}, "notes": ["Our DFT code projects the states on free atoms' orbitals, made orthogonal by Löwdin's method, and our own script averages over energy, so counts and shares are approximate.", "A shell's centre is the mean energy of the middle 80% of its filled states, over all its element's atoms, and its marks are the means around their 10% and 90% points. Its count includes its share of the bonds, so a formally empty shell has one too.", "In our tests against measurement (in arXiv:1505.05245 and arXiv:2007.11150), r²SCAN put the d states of Zn and Cd 1.6 to 3.2 eV too high.", "Energies are from the Fermi level, and states are counted down to −12 eV, or −17 for Sc 3d and Zn 3d. A shell may have gaps between its marks, so its centre is a mean and needn't be a level. Weight in a distant band can pull a mark far out, and the centre too.", "Densities of states are of both spins, and are converged to about 5%, except beside narrow peaks and in dips. Those at the Fermi level are averaged over about 0.1 eV, so beside a steep edge they take in its tail.", "The rest of the states lies in shells that aren't named, such as most elements' outer s, or in no orbital, as between the atoms. Most metals' empty p shells aren't projected on, so their neighbours' counts and shares take in part of that weight.", "The d shell of Sc is wide enough to take in part of the neighbours' states, so its weight in the filled states and at the Fermi level can be too high.", "These states are calculated without spin–orbit coupling, which would split Au 5d."], "structure": {"cell": {"a": 3.377, "c": 10.03}, "sites": [["Sc", "1a", 0, 0, 0], ["Sc", "2g", 0, 0, 0.3365], ["Au", "2h", 0.5, 0.5, 0.1735], ["Zn", "1d", 0.5, 0.5, 0.5]], "relaxed_in": "r²SCAN", "starting_structure": "a calculated one from the Open Quantum Materials Database"}, "values": {"filled_shells": {"Sc 3d": {"electrons_per_atom": 2.0, "centre_eV": -2.14, "lower_mark_eV": -5.7, "upper_mark_eV": -0.3}, "Au 5d": {"electrons_per_atom": 9.6, "centre_eV": -5.24, "lower_mark_eV": -6.0, "upper_mark_eV": -4.2}, "Zn 3d": {"electrons_per_atom": 9.9, "centre_eV": -7.31, "lower_mark_eV": -7.4, "upper_mark_eV": -7.2}}, "states_at_the_fermi_level_per_eV_per_atom": 0.62, "mean_states_per_eV_per_atom_in_ranges_from_the_fermi_level": {"−1.5 to 0 eV": 0.58, "−0.3 to 0 eV": 0.61, "0 to 0.3 eV": 0.74, "0 to 1.5 eV": 1.04}, "shares_at_the_fermi_level_percent": {"Sc 3d": 68, "Au 5d": 5, "the rest": 27}, "states_at_the_fermi_level_per_eV_per_atom_of_its_element": {"Sc 3d": 0.84, "Au 5d": 0.09, "Zn 3d": 0.015}}, "ground_state": {"method": "r²SCAN", "program": "our DFT code", "energy_above_hull_meV_per_atom": 9, "magnetic_order": "none"}, "notes_on_the_results": {"notes": ["Within 1.5 eV of the Fermi level the density of states, per eV and atom and averaged over about 0.1 eV, is highest (1.49) at +1.15 eV. Within 1.5 eV of the Fermi level it is lowest (0.45) at the lower end of that range."]}, "run_times": {"this_property": ["Our DFT code, r²SCAN single point with density of states (6 atoms, 484 k-points, 2,527-point k-mesh for the density of states): 30 s on 4 vCPUs (AMD EPYC)."]}}